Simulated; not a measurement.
{"formula": "Bi2MnSnO6", "space_group": "R3", "property": "orbital make-up of the electronic states", "method": {"name": "r²SCAN+U (U = 1.7 eV on Mn), with Löwdin's projections of the states", "program": "our DFT code", "known_error": "In our tests on eleven compounds of Cr to Ni, VASP's U, which acts on other orbitals than our DFT code's, gave the d states 1 to 9 points more of the valence edge, in one made the lowest empty state another band's, and moved the d states' centre up by up to 0.4 eV and the anion's p down by up to 0.6 in the five where those were compared, while another choice of orbitals often changes a share by 10 to 60% of itself."}, "notes": ["Our DFT code projects the states on free atoms' orbitals, made orthogonal by Löwdin's method, and our own script averages over energy, so counts and shares are approximate.", "A shell's centre is the mean energy of the middle 80% of its filled states, over all its element's atoms, and its marks are the means around their 10% and 90% points. Its count includes its share of the bonds, so a formally empty shell has one too.", "What a shell has below the lowest energy that is counted, as in the 2s bands of N, O and F, is left out, so its count can be short.", "Energies are from the valence-band top, and states are counted down to −12 eV, or −17 for Bi 6s and Sn 5s. A shell may have gaps between its marks, so its centre is a mean and needn't be a level. Weight in a distant band can pull a mark far out, and the centre too.", "The U lowers the filled states of the shell that it acts on and raises the empty ones, so these figures depend on its size.", "The shares of the highest filled and the lowest empty state are means over any states that are degenerate with them. Those within 0.3 eV can differ, since a flatter band nearby can outweigh that state.", "The rest of the states lies in shells that aren't named, such as most elements' outer s, or in no orbital, as between the atoms. Most metals' empty p shells aren't projected on, so their neighbours' counts and shares take in part of that weight.", "These states are calculated without spin–orbit coupling, which would split Bi 6p and Sn 5p.", "The remaining notes are on the crystal's structure and ground state.", "In our tests on oxides, the gap in r²SCAN with a U missed measured ones by 0.5 eV on average, and was about as often too wide as too narrow.", "With spin–orbit coupling a gap in r²SCAN+U is usually too narrow, so it needn't be nearer the real one than the gap without.", "r²SCAN+U can choose the wrong magnetic order, or give one to a crystal that really has none."], "values": {"filled_shells": {"Bi 6s": {"electrons_per_atom": 1.8, "centre_eV": -9.21, "lower_mark_eV": -10.6, "upper_mark_eV": -1.7}, "Bi 6p": {"electrons_per_atom": 1.4, "centre_eV": -4.39, "lower_mark_eV": -5.8, "upper_mark_eV": -2.3}, "Mn 3d": {"electrons_per_atom": 5.2, "centre_eV": -2.29, "lower_mark_eV": -4.7, "upper_mark_eV": -0.3}, "Sn 5s": {"electrons_per_atom": 0.7, "centre_eV": -7.38, "lower_mark_eV": -8.1, "upper_mark_eV": -5.0}, "Sn 5p": {"electrons_per_atom": 0.9, "centre_eV": -5.02, "lower_mark_eV": -6.2, "upper_mark_eV": -2.8}, "O 2p": {"electrons_per_atom": 5.1, "centre_eV": -3.44, "lower_mark_eV": -6.2, "upper_mark_eV": -1.4}}, "shares_within_0.3_eV_of_the_valence_band_top_percent": {"Mn 3d": 48, "O 2p": 46, "Bi 6s": 1, "Sn 5p": 1, "Bi 6p": 1, "the rest": 4}, "shares_within_0.3_eV_of_the_conduction_band_bottom_percent": {"Bi 6p": 58, "O 2p": 18, "Mn 3d": 3, "Sn 5s": 2, "Sn 5p": 2, "Bi 6s": 1, "the rest": 16}, "shares_of_the_highest_filled_state_percent": {"Mn 3d": 48, "O 2p": 48, "the rest": 3}, "shares_of_the_lowest_empty_state_percent": {"Bi 6p": 57, "O 2p": 19, "Mn 3d": 3, "Sn 5s": 2, "Sn 5p": 2, "the rest": 17}}, "structure": {"cell": {"a": 5.786, "c": 14.419}, "sites": [["Bi", "3a", 0, 0, 0], ["Bi", "3a", 0, 0, 0.4983], ["Mn", "3a", 0, 0, 0.2215], ["Sn", "3a", 0, 0, 0.7122], ["O", "9b", 0.095, 0.3506, 0.7767], ["O", "9b", 0.0969, 0.7238, 0.2787]], "relaxed_in": "r²SCAN+U (U = 1.7 eV on Mn)", "starting_structure": "a calculated one from the Alexandria database"}, "ground_state": {"method": "r²SCAN+U", "program": "our DFT code", "energy_above_hull_meV_per_atom": 38, "magnetic_order": "antiferromagnetic"}, "run_times": {"this_property": ["Our DFT code, r²SCAN+U single point with density of states (20 atoms, 75 k-points, 700-point k-mesh for the density of states, spin-polarised): 7.0 min on 16 vCPUs (AMD EPYC)."]}}